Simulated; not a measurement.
{"formula": "BaCeN2", "space_group": "P6_3/mmc", "property": "effective masses", "method": {"name": "r²SCAN without spin–orbit coupling or phonons, as the bare bands' conductivity masses, averaged over each edge's carriers at 300 K", "program": "The DFT code and BoltzTraP2 26.3.1", "known_error": "We have no test on f bands, whose masses depend strongly on the functional."}, "notes": ["A carrier's mass is the harmonic mean over directions.", "The distance to the next band is the least at one k-point, among the states within 0.1 eV of the edge."], "caution": "Some of these results are doubtful; see the notes after them.", "structure": {"cell": {"a": 3.669, "c": 12.651}, "sites": [["Ba", "2c", "1/3", "2/3", 0.25], ["Ce", "2a", 0, 0, 0], ["N", "4f", "1/3", "2/3", 0.5967]], "relaxed_in": "r²SCAN", "starting_structure": "a calculated one from the Materials Project"}, "values": {"electron_mass_mₑ": 0.7, "electron_masses_by_direction_mₑ": {"in the ab plane": 0.72, "along c": 0.66}, "electron_density_of_states_mass_mₑ": 1.5, "effective_density_of_conduction_states_at_300_K_per_cm3": 4.4e+19, "conduction_bottom_at": "M", "distance_to_the_next_conduction_band_eV": 0.29, "hole_mass_mₑ": 0.96, "hole_masses_by_direction_mₑ": {"in the ab plane": 0.98, "along c": 0.92}, "hole_density_of_states_mass_mₑ": 1.5, "effective_density_of_valence_states_at_300_K_per_cm3": 4.4e+19, "valence_top_at": "K", "distance_to_the_next_valence_band_eV": 0.42}, "ground_state": {"method": "r²SCAN", "program": "dft", "energy_above_hull_meV_per_atom": 0, "magnetic_order": "none"}, "notes_on_the_results": {"notes": ["The conduction band may be cerium's 4f, which r²SCAN misplaces.", "The remaining notes are on the crystal's structure and ground state.", "Learned potentials relaxed some other structures of this formula and put them higher, and DFT didn't calculate them, so one may still be lower.", "At its size, the gap in r²SCAN is typically 20 to 40% too narrow, by our tests, and can be under half the real one."]}, "run_times": {"this_property": ["r²SCAN single point with band energies, 4 runs (8 atoms, 243 k-points): from 13 s (bands at 35 k-points) to 20 s (bands at 157 k-points) on 4 vCPUs (AMD EPYC), summing to 61 s.", "r²SCAN single point with band energies, 2 runs (8 atoms, 243 k-points, bands at 320 k-points): 9 to 11 s each on 16 vCPUs (AMD EPYC).", "BoltzTraP2, band interpolation and Boltzmann transport (8 atoms, 7 bands, 307 irreducible k-points): 35 s on 4 vCPUs (Intel Xeon).", "Together these used 12 vCPU-minutes."]}}